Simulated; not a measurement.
{"formula": "BaSr4Fe5O15", "space_group": "P4/mmm", "property": "relaxed structure and formation energy", "method": {"name": "r²SCAN+U (U = 2.5 eV on Fe)", "program": "dft", "known_error": "On oxides and halides with a U in our tests, it missed measured formation enthalpies by 0.03 eV per atom and volumes by 1% on average. Its competing phases and elements may have used any of our builds. Put on one zero, their energies agreed within 0.13 meV per atom in nine of ten, but about one magnetic run in fifty ended in another state."}, "notes": ["A learned potential took the relaxation's first steps, and DFT finished it. No distortion of lower symmetry was looked for, except any that an order of spins or orbitals brings, so the crystal may be unstable against one.", "The hull is built from a list of measured and predicted phases of these elements, in the same method. Most of those were relaxed by a learned potential and then loosely by DFT, which in a few left the potential's cell as it was.", "The energies of the metals with a U, and of O₂, F₂ and Cl₂, each have a shift that is fitted to measured formation enthalpies.", "The states at the Fermi level are averaged over about 0.1 eV.", "A label such as Sr1 counts that element's sites, in the structure's order.", "The formation energy is relative to bcc Ba, fcc Sr (ferromagnetic in r²SCAN, unlike the real metal; the moments lower that metal by about 8 meV per Sr atom), Fe's fitted energy and O₂'s fitted energy.", "The relaxed crystal is itself among the listed phases, one from the Materials Project.", "r²SCAN+U can choose the wrong magnetic order, or give one to a crystal that really has none."], "caution": "Some of these results are doubtful; see the notes after them.", "structure": {"cell": {"a": 3.871, "c": 19.375}, "sites": [["Ba", "1a", 0, 0, 0], ["Sr", "2g", 0, 0, 0.203], ["Sr", "2g", 0, 0, 0.401], ["Fe", "1d", 0.5, 0.5, 0.5], ["Fe", "2h", 0.5, 0.5, 0.1034], ["Fe", "2h", 0.5, 0.5, 0.302], ["O", "1c", 0.5, 0.5, 0], ["O", "2e", 0, 0.5, 0.5], ["O", "2h", 0.5, 0.5, 0.2038], ["O", "2h", 0.5, 0.5, 0.4011], ["O", "4i", 0, 0.5, 0.1057], ["O", "4i", 0, 0.5, 0.3025]], "relaxed_in": "r²SCAN+U (U = 2.5 eV on Fe)", "before_relaxation": {"source": "a calculated one from the Materials Project", "space_group": "P4/mmm", "cell": {"a": 3.93, "c": 19.731}, "sites": [["Ba", "1a", 0, 0, 0], ["Sr", "2g", 0, 0, 0.203], ["Sr", "2g", 0, 0, 0.401], ["Fe", "1d", 0.5, 0.5, 0.5], ["Fe", "2h", 0.5, 0.5, 0.1025], ["Fe", "2h", 0.5, 0.5, 0.302], ["O", "1c", 0.5, 0.5, 0], ["O", "2e", 0, 0.5, 0.5], ["O", "2h", 0.5, 0.5, 0.2055], ["O", "2h", 0.5, 0.5, 0.4008], ["O", "4i", 0, 0.5, 0.1068], ["O", "4i", 0, 0.5, 0.3031]]}}, "values": {"formation_energy_eV_per_atom": -2.22, "energy_above_hull_meV_per_atom": 11, "band_gap_eV": 0.0, "states_at_fermi_level_per_eV_per_atom": 0.11, "unenhanced_sommerfeld_coefficient_mJ_per_K2_per_mol_of_atoms": 0.27, "density_g_per_cm3": 5.76, "volume_Å3_per_atom": 11.61, "magnetic_order": "ferromagnetic", "kind_of_order_is_decided_in_this_method": true, "net_moment_μB_per_formula_unit": 20.0, "dimensions_of_bonding": 3, "is_polar": false, "nearest_neighbours_Å": {"Fe–O": 1.9, "Sr–O": 2.7, "Ba–O": 2.74}, "neighbours": {"Ba": "12 O (4 at 2.74 and 8 at 2.82 Å) [BaO₁₂ cuboctahedron]", "Sr1 and Sr2": "12 O at 2.70 to 2.74 Å [SrO₁₂ cuboctahedron]", "Fe1, Fe2 and Fe3": "6 O at 1.90 to 2.00 Å [FeO₆ octahedron]", "O1": "2 Fe at 2.00 Å (180° apart) and 4 Ba at 2.74 Å", "O2, O3, O4 and O6": "2 Fe at 1.90 to 1.95 Å (179 to 180° apart) and 4 Sr at 2.72 to 2.74 Å", "O5": "2 Fe at 1.94 Å (177° apart), 2 Sr at 2.70 Å and 2 Ba at 2.82 Å"}, "shortest_distances_of_other_pairs_Å": {"Sr–Fe": 3.34, "Ba–Fe": 3.39, "Sr–Sr": 3.84, "Fe–Fe": 3.84, "Ba–Ba": 3.87, "Ba–Sr": 3.93}, "lowest_mixture_of_other_formulas": [{"formula": "SrFeO3", "space_group": "Pm-3m", "share_of_atoms": 0.8, "formation_energy_eV_per_atom": -2.236, "structure_is_from": "the Materials Project"}, {"formula": "BaFeO3", "space_group": "R3m", "share_of_atoms": 0.2, "formation_energy_eV_per_atom": -2.208}], "energy_above_that_mixture_meV_per_atom": 11}, "notes_on_the_results": {"notes": ["Through its 12 O, Ba shares faces with 4 Ba, 2 Sr and 8 Fe, and corners with 4 Ba and 8 Sr. Through its 12 O, Sr1 shares faces with 1 Ba, 5 Sr and 8 Fe, and corners with 4 Ba and 8 Sr. Through its 12 O, Sr2 shares faces with 6 Sr and 8 Fe, and corners with 12 Sr. Through their 6 O, Fe1 and Fe3 each share faces with 8 Sr, and corners with 6 Fe (Fe–O–Fe 179 to 180°). Through its 6 O, Fe2 shares faces with 4 Ba and 4 Sr, and corners with 6 Fe (Fe–O–Fe 177 to 180°).", "Another structure of this formula, one from the Materials Project in space group Cmmm, lies 1 meV per atom above the crystal, which counts as a tie, and has nearly the same volume.", "The Fe ions lie on a symmetry axis and, by a rough count from the net moment, may have their d level partly filled, and no run started from a Jahn–Teller distortion that alternates from ion to ion. So r²SCAN+U could have missed a gap that needs such a distortion, or an order of the orbitals or charges.", "Occupations of the d shells' natural orbitals, out of 1 for each spin, with U = 2.5 eV on Fe: Fe1, majority 1.00 × 3, 0.87 × 2 and minority 0.29, 0.28, 0.17 × 2, 0.16; Fe2, majority 1.00 × 3, 0.90, 0.88 and minority 0.28, 0.27, 0.17, 0.16 × 2; Fe3, majority 1.00 × 3, 0.87, 0.86 and minority 0.29, 0.28, 0.17 × 3.", "The electrons with a U may settle in several states, and this is the lowest that a search found in this cell.", "The crystal comes out as a metal with its U, which suits insulators: a U favours moments, and an order of charges or orbitals that would open a gap can be missed."]}, "run_times": {"relaxation_and_ground_state": ["The learned potential PET-OMat, first guess at the structure, which DFT may not use (25 atoms): 11 s on 4 vCPUs (Intel Xeon).", "r²SCAN+U single point, 13 runs (25 atoms, spin-polarised): from 13 s (25 k-points, light settings) to 44 s (32 k-points) on 4 vCPUs (AMD EPYC), summing to 5.4 min.", "r²SCAN+U single point, 34 runs (spin-polarised): from 6 s (25 atoms, 98 k-points, light settings) to 53 s (50 atoms, 162 k-points) on 16 vCPUs (AMD EPYC), summing to 13 min.", "r²SCAN+U search for the lowest filling of the orbitals, 2 runs (25 atoms, 16 k-points, spin-polarised, light settings): 18 to 74 s each on 4 vCPUs (AMD EPYC).", "r²SCAN+U relaxation, 6 runs (spin-polarised): from 20 s (25 atoms, 128 k-points, 6 steps) to 76 s (50 atoms, 98 k-points, 5 steps) on 16 vCPUs (AMD EPYC), summing to 4.5 min.", "r²SCAN+U single point (25 atoms, 98 k-points, light settings): 47 s on 4 vCPUs (AMD EPYC).", "r²SCAN+U single point with band energies, 3 runs (25 atoms, 324 k-points, spin-polarised): from 29 s (bands at 17 k-points) to 56 s (bands at 111 k-points) on 16 vCPUs (AMD EPYC), summing to 2.1 min.", "Together these used 5.7 vCPU-hours."]}}